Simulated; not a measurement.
{"material": "amorphous SiO₂/largely crystalline HfO₂ with an oxide layer of 50% C and 50% Y", "family": "dipole layers between amorphous silica and largely crystalline hafnia", "design": {"dopant": "Y", "codopant": "C", "share": 50}, "added_cations_1e14_per_cm2": {"C": 3.63, "Y": 3.63}, "method": "Learned potentials made this structure. NEP89 quenched the two films, and PET-MAD relaxed them, and then, with every mass set to 25 u, melted the middle of the stack at 5000 K, held it at 3200 K for 4.5 ps, cooled it to 1400 K in 9 ps and then to 100 K, and relaxed it. r²SCAN at 500 eV (PAW, Γ point, dipole correction) then relaxed it for up to 12 steps, towards 0.12 eV/Å. Atoms tagged 0 stayed where the potentials put them, and those tagged 2 moved as one body. The undoped stacks' and crystalline oxides' values were calculated beforehand in the DFT code, with the same PAW files. A threshold shift is the vacuum step of a blank, which is the same stack with a layer of HfO₂, less this stack's. In trials with C alone, no chain of bonds joined the silica to the hafnia in 12 of 16 cells. The shift of such a cell is that of two separate faces with the oxide between them, and not of a bonded gate stack. About half of the carbon was free CO₂.", "check_against_measurements": "This method missed its check: for six elements, differences between mean shifts were 0.32 V off, where 0.25 was allowed and predicting no change gives 0.44. That supports a large change's direction, and not its size. The other quantities are unchecked. No measured shift was compared for C. Measured with Y alone, in other stacks: −0.14 V for 0.1 nm of its oxide, and −0.22 V for 0.7 nm (Zheng et al., IEEE Transactions on Electron Devices, 2022).", "limits": "There is no silicon channel, gate metal or fixed charge, and the layer was put at the interface by hand. The potentials have no explicit long-range electrostatics. PET-MAD's energies favour large dipoles more than r²SCAN's do, so it probably exaggerates differences between layers. The slab's free faces can set its gap. The melt's height is fixed by an assumed volume for each oxide, which the added thickness mostly repeats.", "note": "This is one small glass. Its step scatters from glass to glass by 0.6 to 1.2 V, depending on the layer, so only the mean of many is a prediction. A state's shares are as the DFT code divides it among the atoms, and another division would give other shares.", "zero_of_the_shifts": "The blank only adds HfO₂ to HfO₂, which should shift nothing, yet its vacuum step lies 0.26 ± 0.05 V from that of the stack with no layer, for an unknown cause. So the zero of these shifts is unsure by about that much, and those from the blank were mostly more negative than the measured ones.", "threshold_shift_of_all_cells_V": {"mean": -0.481, "standard_error": 0.088, "cells": 124, "mean_from_the_stack_with_no_layer": -0.215}, "r2SCAN": {"vacuum_step_hafnia_less_silica_eV": -1.851, "slab_gap_eV": 4.554, "highest_filled_state_shares": {"O": 0.95, "Si": 0.02, "Hf": 0.01, "C": 0.01, "Y": 0.02}, "lowest_empty_state_shares": {"O": 0.4, "Si": 0.0, "Hf": 0.6, "C": 0.0, "Y": 0.0}, "threshold_shift_V": 0.876, "largest_force_left_eV_per_angstrom": 0.852, "dopants": {"C": {"effective_coordination_number": 2.7, "oxygen_bond_angstrom": 1.251, "share_of_its_oxygens_on_Si": 0.0, "share_of_its_oxygens_on_Hf": 0.27}, "Y": {"effective_coordination_number": 5.67, "oxygen_bond_angstrom": 2.314, "share_of_its_oxygens_on_Si": 0.05, "share_of_its_oxygens_on_Hf": 0.64}}, "Si_O_Si_bridges": 47, "oxygens_on_one_Si": 2, "O_O_bonds": 0}, "structure_from_the_learned_potentials": {"cell_angstrom": [10.5, 10.5, 30.0], "elements": "O O O O O O Si O Si Si Si O O O O O Si Si Si O O O O O O Si Si Si O O O Si O O O O Si O O O O Si O O O O Si Si O O Si Si O O Si O O O O O Si Si Si Si O O O Si O O O Si O O Hf O O Hf O Hf O O O Hf O Hf O O O O Hf O Hf Hf Hf Hf O O O O O O Hf O O O Hf O Hf O O O O Hf O O Hf Hf O O O Hf O O Hf O Hf O O O Hf Hf O O O Hf Hf O O O O Hf O O C O Y O C O O O O O C Y O Y O Y O O O C O O", "tags": "1011100110110100010100100110001000010111100100001000111100111110010101012111221222212211122121112112112221111211222212122112211221112212211122211111111111111111111111", "positions_angstrom": [[7.892, 2.652, 9.874], [5.072, 6.774, 6.541], [5.446, 6.106, 10.066], [8.393, 4.348, 11.917], [1.436, 8.276, 11.936], [7.881, 7.636, 6.204], [1.552, 8.604, 6.547], [5.943, 8.523, 10.746], [3.962, 5.457, 9.939], [4.148, 9.952, 6.379], [8.308, 0.059, 11.773], [2.863, 6.174, 10.994], [2.979, 3.093, 6.449], [3.816, 2.201, 12.535], [3.766, 5.393, 8.271], [9.77, 1.144, 8.636], [4.413, 2.364, 6.68], [5.741, 8.946, 12.297], [8.202, 1.289, 9.04], [4.05, 3.971, 10.588], [1.189, 4.68, 8.03], [5.832, 3.13, 6.372], [1.951, 0.294, 12.247], [2.469, 7.542, 7.411], [9.342, 5.638, 5.483], [1.35, 6.83, 11.222], [3.534, 0.681, 11.972], [9.357, 4.074, 5.93], [6.7, 7.83, 8.396], [0.802, 9.751, 7.41], [0.97, 6.895, 9.668], [0.252, 5.694, 8.891], [4.373, 0.968, 5.832], [9.897, 6.681, 7.891], [2.63, 5.498, 5.948], [7.976, 6.688, 10.618], [3.447, 0.871, 8.833], [8.346, 1.635, 12.233], [0.744, 9.897, 10.006], [6.16, 2.972, 11.832], [10.459, 6.154, 11.892], [7.42, 2.819, 6.652], [1.883, 1.278, 8.65], [4.774, 4.834, 13.009], [0.444, 3.66, 5.842], [4.423, 2.023, 8.268], [1.805, 4.212, 6.574], [0.62, 0.262, 8.65], [7.187, 9.705, 12.594], [3.784, 10.035, 7.972], [9.432, 7.019, 6.351], [6.34, 7.835, 6.818], [4.55, 10.039, 12.535], [9.764, 4.851, 9.817], [6.565, 7.273, 9.936], [6.277, 6.008, 14.959], [8.34, 2.939, 5.244], [7.462, 1.465, 7.585], [5.391, 7.571, 13.098], [3.777, 0.649, 10.378], [4.667, 3.53, 12.036], [9.105, 5.573, 11.113], [5.005, 6.194, 13.941], [3.541, 6.37, 6.996], [8.438, 3.956, 7.328], [7.95, 0.084, 10.141], [2.795, 9.296, 5.674], [7.712, 2.931, 11.465], [5.598, 9.187, 6.254], [9.81, 9.988, 12.122], [0.24, 7.899, 5.807], [0.847, 9.761, 11.607], [7.773, 3.084, 22.738], [3.61, 3.068, 19.275], [2.172, 6.587, 20.566], [0.935, 10.244, 18.886], [7.772, 10.085, 22.739], [3.934, 1.33, 23.235], [3.682, 6.35, 14.837], [1.269, 6.579, 24.33], [7.816, 1.332, 24.695], [10.301, 6.581, 22.936], [10.3, 3.081, 22.938], [7.577, 3.092, 20.632], [2.564, 4.83, 24.706], [1.269, 3.079, 24.331], [3.528, 10.036, 19.024], [1.078, 8.42, 20.821], [8.946, 1.398, 21.104], [7.816, 4.832, 24.694], [6.524, 3.079, 24.325], [3.63, 8.319, 20.981], [9.186, 4.83, 23.223], [2.214, 3.163, 20.683], [4.878, 4.763, 19.475], [7.46, 10.016, 20.641], [0.123, 1.33, 24.751], [1.104, 4.796, 20.505], [4.556, 1.391, 17.408], [5.377, 1.329, 24.756], [5.201, 4.776, 17.313], [8.864, 10.145, 19.148], [1.27, 10.079, 24.331], [0.122, 4.831, 24.752], [2.523, 6.583, 22.749], [6.423, 1.323, 20.903], [6.389, 6.296, 16.907], [8.877, 4.788, 20.894], [4.924, 1.284, 19.506], [10.299, 10.079, 22.94], [8.726, 2.756, 18.825], [3.665, 1.211, 21.1], [5.047, 10.08, 22.943], [6.523, 6.578, 24.324], [2.564, 1.333, 24.708], [5.376, 8.328, 24.756], [4.949, 8.28, 19.292], [9.186, 1.33, 23.223], [1.112, 1.408, 20.814], [2.521, 3.084, 22.748], [7.774, 6.583, 22.738], [7.561, 6.557, 20.634], [6.154, 6.499, 19.098], [2.564, 8.332, 24.705], [3.936, 8.329, 23.234], [8.911, 8.378, 21.091], [10.141, 8.413, 19.318], [5.376, 4.829, 24.756], [7.816, 8.331, 24.693], [6.031, 10.061, 19.113], [2.239, 10.083, 20.633], [10.078, 1.261, 19.451], [0.122, 8.328, 24.753], [5.047, 3.079, 22.943], [6.128, 3.005, 19.09], [6.523, 10.078, 24.325], [9.187, 8.329, 23.223], [0.917, 6.815, 18.921], [6.351, 4.77, 20.885], [4.948, 7.773, 17.268], [5.048, 6.579, 22.942], [3.934, 4.829, 23.235], [2.521, 10.086, 22.749], [3.599, 4.861, 21.131], [4.999, 1.084, 16.188], [10.162, 8.51, 17.099], [10.014, 5.064, 18.763], [8.806, 6.873, 19.077], [0.647, 7.891, 16.593], [1.845, 8.503, 16.542], [10.491, 2.536, 14.366], [0.862, 2.844, 18.649], [0.637, 6.694, 16.208], [8.001, 5.056, 17.228], [1.48, 3.089, 17.483], [2.594, 0.038, 17.112], [6.378, 8.276, 20.825], [7.043, 3.174, 17.172], [1.794, 2.102, 16.773], [2.91, 6.377, 16.754], [4.244, 0.32, 15.527], [6.094, 1.595, 15.809], [3.553, 6.42, 19.069], [0.388, 2.87, 13.327], [1.624, 4.311, 17.199], [0.791, 3.21, 12.296]]}, "structure_after_r2SCAN": {"cell_angstrom": [10.5, 10.5, 30.0], "elements": "O O O O O O Si O Si Si Si O O O O O Si Si Si O O O O O O Si Si Si O O O Si O O O O Si O O O O Si O O O O Si Si O O Si Si O O Si O O O O O Si Si Si Si O O O Si O O O Si O O Hf O O Hf O Hf O O O Hf O Hf O O O O Hf O Hf Hf Hf Hf O O O O O O Hf O O O Hf O Hf O O O O Hf O O Hf Hf O O O Hf O O Hf O Hf O O O Hf Hf O O O Hf Hf O O O O Hf O O C O Y O C O O O O O C Y O Y O Y O O O C O O", "tags": "1011100110110100010100100110001000010111100100001000111100111110010101012111221222212211122121112112112221111211222212122112211221112212211122211111111111111111111111", "positions_angstrom": [[7.924, 2.656, 9.869], [5.072, 6.774, 6.541], [5.428, 6.144, 10.08], [8.378, 4.347, 11.912], [1.438, 8.263, 11.925], [7.881, 7.636, 6.204], [1.552, 8.604, 6.547], [5.999, 8.576, 10.705], [3.967, 5.456, 9.932], [4.148, 9.952, 6.379], [8.352, 0.072, 11.782], [2.849, 6.133, 10.993], [2.979, 3.093, 6.449], [3.806, 2.22, 12.498], [3.766, 5.393, 8.271], [9.77, 1.144, 8.636], [4.413, 2.364, 6.68], [5.79, 8.983, 12.256], [8.202, 1.289, 9.04], [4.076, 3.95, 10.524], [1.189, 4.68, 8.03], [5.832, 3.13, 6.372], [1.989, 0.272, 12.259], [2.469, 7.542, 7.411], [9.342, 5.638, 5.483], [1.35, 6.812, 11.223], [3.557, 0.689, 11.964], [9.357, 4.074, 5.93], [6.7, 7.83, 8.396], [0.802, 9.751, 7.41], [0.963, 6.894, 9.672], [0.252, 5.694, 8.891], [4.373, 0.968, 5.832], [9.897, 6.681, 7.891], [2.63, 5.498, 5.948], [7.976, 6.684, 10.613], [3.447, 0.871, 8.833], [8.372, 1.648, 12.25], [0.757, 9.901, 10.008], [6.166, 2.906, 11.783], [10.462, 6.13, 11.892], [7.42, 2.819, 6.652], [1.883, 1.278, 8.65], [4.838, 4.838, 12.887], [0.444, 3.66, 5.842], [4.423, 2.023, 8.268], [1.805, 4.212, 6.574], [0.62, 0.262, 8.65], [7.243, 9.703, 12.599], [3.784, 10.035, 7.972], [9.432, 7.019, 6.351], [6.34, 7.835, 6.818], [4.61, 10.073, 12.505], [9.768, 4.848, 9.818], [6.572, 7.283, 9.932], [6.334, 5.978, 14.788], [8.34, 2.939, 5.244], [7.462, 1.465, 7.585], [5.44, 7.592, 13.011], [3.783, 0.643, 10.37], [4.69, 3.508, 11.972], [9.1, 5.568, 11.111], [5.052, 6.197, 13.802], [3.541, 6.37, 6.996], [8.438, 3.956, 7.328], [7.978, 0.097, 10.16], [2.795, 9.296, 5.674], [7.722, 2.923, 11.454], [5.598, 9.187, 6.254], [9.85, 10.007, 12.141], [0.24, 7.899, 5.807], [0.878, 9.761, 11.605], [7.805, 3.045, 22.476], [3.66, 3.024, 18.992], [2.199, 6.536, 20.301], [1.008, 10.215, 18.625], [7.805, 10.046, 22.476], [3.967, 1.291, 22.973], [3.702, 6.36, 14.645], [1.301, 6.54, 24.068], [7.849, 1.293, 24.433], [10.333, 6.542, 22.674], [10.332, 3.042, 22.676], [7.638, 3.065, 20.37], [2.596, 4.791, 24.444], [1.302, 3.04, 24.069], [3.606, 10.062, 18.743], [1.126, 8.382, 20.545], [8.987, 1.339, 20.848], [7.848, 4.792, 24.431], [6.556, 3.04, 24.063], [3.667, 8.307, 20.712], [9.219, 4.791, 22.96], [2.272, 3.108, 20.416], [4.936, 4.729, 19.234], [7.52, 9.986, 20.381], [0.155, 1.29, 24.489], [1.152, 4.734, 20.221], [4.903, 1.445, 17.11], [5.409, 1.29, 24.494], [5.218, 4.777, 17.089], [8.928, 10.1, 18.889], [1.302, 10.04, 24.069], [0.155, 4.792, 24.49], [2.555, 6.544, 22.487], [6.469, 1.294, 20.64], [6.449, 6.278, 16.722], [8.929, 4.768, 20.643], [5.0, 1.269, 19.239], [10.331, 10.04, 22.677], [8.8, 2.728, 18.608], [3.71, 1.187, 20.829], [5.08, 10.04, 22.681], [6.556, 6.539, 24.062], [2.596, 1.294, 24.445], [5.408, 8.289, 24.494], [5.003, 8.262, 19.057], [9.219, 1.291, 22.961], [1.147, 1.367, 20.566], [2.554, 3.045, 22.486], [7.806, 6.544, 22.476], [7.617, 6.526, 20.379], [6.189, 6.473, 18.875], [2.596, 8.293, 24.442], [3.968, 8.29, 22.971], [8.962, 8.334, 20.826], [10.198, 8.368, 19.037], [5.409, 4.79, 24.494], [7.848, 8.292, 24.43], [6.102, 10.026, 18.87], [2.291, 10.056, 20.359], [10.124, 1.22, 19.194], [0.154, 8.289, 24.491], [5.08, 3.04, 22.681], [6.194, 3.004, 18.858], [6.556, 10.039, 24.063], [9.219, 8.29, 22.96], [0.967, 6.758, 18.645], [6.402, 4.746, 20.647], [4.992, 7.766, 17.049], [5.08, 6.54, 22.679], [3.967, 4.79, 22.972], [2.554, 10.046, 22.486], [3.635, 4.807, 20.871], [5.074, 1.208, 15.824], [10.227, 8.488, 16.844], [10.032, 4.994, 18.497], [8.848, 6.839, 18.802], [0.721, 7.878, 16.338], [1.923, 8.484, 16.334], [9.15, 2.563, 15.524], [0.941, 2.758, 18.368], [0.713, 6.698, 15.913], [8.006, 4.995, 17.046], [1.539, 3.048, 17.214], [2.668, -0.006, 16.837], [6.429, 8.245, 20.582], [7.034, 3.116, 16.866], [1.904, 2.094, 16.482], [2.953, 6.342, 16.562], [4.218, 0.463, 15.272], [6.063, 1.763, 15.281], [3.599, 6.39, 18.843], [-0.683, 2.832, 14.587], [1.615, 4.282, 16.943], [-0.0, 3.1, 13.696]]}, "run_times": ["melt and quench of 2 cells with the learned potential PET-MAD, 64 runs (166 atoms): 2,106 to 6,745 s each on 4 vCPUs (AMD EPYC, Intel Xeon).", "r²SCAN relaxation, 125 runs (166 atoms): 161 to 999 s each on 16 vCPUs (AMD EPYC, Intel Xeon).", "HSE06 single point, 4 runs (166 atoms): 435 to 1,223 s each on 16 vCPUs (AMD EPYC, Intel Xeon)."]}